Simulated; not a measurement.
{"formula": "Au2(Se2O5)(SeO3)2", "space_group": "C2/c", "property": "point defect", "of": {"defect": "Sm on Au's site", "site": ["Au", "4c", 0.25, 0.25, 0]}, "method": {"name": "DD-RSH-CAM supercell at one k-point, with the atoms held where r²SCAN left them after a search in PBEsol, and corrected for its size, with the 4f electrons of Sm held in the core, as many as Sm³⁺ has", "program": "VASP 6.6.1, with our DFT code for the band gap and the permittivities, and pydefect 0.10.1 for the correction", "known_error": "This sort of defect wasn't checked systematically, but donors' levels deeper than 0.1 eV were 0.4 eV from measured ones on average, and anion vacancies' 0.2 eV; any level at which the 4f shell of Sm gains or loses an electron is missing, and so is any charge that needs one."}, "notes": ["The 4f electrons of Sm are held in the core, so any band edge, level or trapping that they would bring is left out.", "An electron that might trap itself beside it wasn't sought. Only the nearest neighbours are listed, so longer bonds may be left out.", "The remaining notes are on the crystal's structure and ground state.", "In our tests on compounds of Rh, Ir, Pd, Pt or Au with oxygen or a halogen, the gap in r²SCAN was typically 30 to 50% narrower than HSE06's, which may itself be too wide."], "caution": "Some of these results are doubtful; see the notes after them.", "structure": {"cell": {"a": 20.503, "b": 4.189, "c": 13.412, "beta": 115.25}, "sites": [["Au", "4a", 0, 0, 0], ["Au", "4c", 0.25, 0.25, 0], ["Se", "8f", 0.0757, 0.2509, 0.2486], ["Se", "8f", 0.1675, 0.2377, 0.5877], ["O", "4e", 0, 0.0173, 0.25], ["O", "8f", 0.0342, 0.3575, 0.1096], ["O", "8f", 0.0966, 0.0102, 0.499], ["O", "8f", 0.1285, 0.0451, 0.7537], ["O", "8f", 0.1772, 0.4122, 0.4777], ["O", "8f", 0.2337, 0.0501, 0.1243]], "relaxed_in": "r²SCAN", "starting_structure": "a measured one from the Crystallography Open Database"}, "values": {"host_band_gap_eV": 4.22, "stable_charges": [1, 0], "transition_levels": [{"charges": "+1/0", "above_valence_band_eV": 0.77, "below_conduction_band_eV": 3.45}]}, "ground_state": {"method": "r²SCAN", "program": "our DFT code", "energy_above_hull_meV_per_atom": 0, "magnetic_order": "none"}, "notes_on_the_results": {"notes": ["Charges from +2 to −2 were calculated, in a supercell of 102 atoms whose images lie 12.0 Å apart. There, at one mean-value k-point, away from Γ, VASP relaxed 15 defect structures with PBEsol, and then, with r²SCAN, the best at each charge that the defect held. A relaxation stops, often at its first step in the second functional, once it is predicted to gain under 4 meV more in the first or 8 meV in the second, and that gain is counted. One that runs out of steps may have up to 50 meV left. The size correction (after Kumagai and Oba) uses a static permittivity of 5.4 to 10.7 by axis. Of two sites it is on the one that is lowest at a charge of 0, by 0.38 eV in PBEsol. Its other charges were started only there, and on another site its levels may differ.", "VASP then ran DD-RSH-CAM on four of the defect's structures and on the perfect cell, with the atoms held. Those are the states that were stable in r²SCAN or might become so, and the hybrid hasn't tested any other charge. The valence-band top is the perfect cell's highest level, moved by r²SCAN's step from its k-point to the true top, and the gap of 4.2 eV is DD-RSH-CAM's by our DFT code. These values leave out spin–orbit coupling, which widens the ground state's gap by 0.05 eV. DD-RSH-CAM's share of exact exchange falls from 100% at short range to 23% at long range, which is the inverse of the crystal's electronic permittivity, and is half way between at 0.4 Å. Where a band edge is made of d levels whose shell isn't full, DD-RSH-CAM's gap can be far too wide: by 1 to 3 eV in the monoxides from MnO to NiO (Liu et al., 2020, J. Phys.: Condens. Matter 32, 015502). In our tests it is 0.7 eV too wide in TiO₂, whose shell is empty, and in LiCoO₂, whose cobalt has no moment, it is 6.5 eV where HSE06 gives 4.2.", "As the Fermi level rises through the gap, the defect's charge goes from +1 to 0. (+1/0) lies 0.77 eV above the valence-band top and 3.45 eV below the conduction-band bottom. No negative state was found to be stable in the gap.", "Counting from the valence-band top, the study from r²SCAN's energies, in HSE06's gap of 3.0 eV, has (+1/0) at 0.62 eV. That puts (+1/0) 2.36 eV below HSE06's conduction-band bottom. That study's energy at a charge of +1 isn't plain r²SCAN's, whose self-interaction tends to spread a carrier. The trapped hole's energy is taken from its orbital, as calculated in the same structure without that carrier.", "At a charge of 0, it has 6 O at 2.23 to 2.53 Å, where Au had 4 O at 1.98 to 2.02 Å, and lies 0.8 Å off the site. At a charge of +1, with one unpaired electron and 77% of the atoms' spin on one O, it has 6 O at 2.23 to 2.53 Å, where Au had 4 O at 1.98 to 2.02 Å, and lies 0.8 Å off the site.", "At a charge of +1, DD-RSH-CAM leaves a force of 2.1 eV/Å, net of any in the perfect cell, on an atom, so that state might gain up to some tenths of an eV by relaxing. With self-interaction taken out, the study in r²SCAN traps a hole 0.62 eV from the valence-band top, at a charge of +1. Methods can differ by half an eV or more on such a carrier, even on one structure."]}, "run_times": {"this_property": ["Our DFT code, r²SCAN DFPT permittivity and Born charges with their ground state (34 atoms, 40 k-points, further k-points of its own for the field's response): 57 s on 16 vCPUs (Intel Xeon).", "Our DFT code, RPA@r²SCAN dielectric matrix at one q-point with its ground state (34 atoms, 3 k-points, 2,173 empty bands, 100 eV screening cutoff): 3.0 min on 16 vCPUs (Intel Xeon).", "Our DFT code, DD-RSH-CAM single point (34 atoms, 24 k-points): 5.2 min on 32 vCPUs (Intel Xeon).", "Our DFT code, DD-RSH-CAM's screened stand-in single point with band energies (34 atoms, 24 k-points, bands at 3 k-points): 7.8 min on 32 vCPUs (Intel Xeon).", "Our DFT code, r²SCAN single point (34 atoms, 24 k-points): 18 s on 4 vCPUs (AMD EPYC).", "Our DFT code, HSE06 single point with band energies (34 atoms, 24 k-points, bands at 3 k-points): 4.2 min on 32 vCPUs (AMD EPYC).", "Our DFT code, r²SCAN single point with band energies (34 atoms, 48 k-points, bands at 4 k-points): 16 s on 16 vCPUs (AMD EPYC).", "Our DFT code, r²SCAN DFPT Γ-point phonons, permittivity and Born charges with their ground state (34 atoms, 40 k-points, further k-points of its own for the field's response): 3.6 min on 16 vCPUs (AMD EPYC).", "pydefect, finite-size charge corrections, 24 runs: 2 to 7 s each on 4 vCPUs, summing to 70 s.", "Its runs, timed or not, include those on the perfect crystal, and the semilocal search for the defect's structures."]}}